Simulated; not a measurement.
{"formula": "BaMg2F8", "space_group": "C2/m", "property": "orbital make-up of the electronic states", "method": {"name": "r²SCAN, with Löwdin's projections of the states", "program": "our DFT code", "known_error": "In our tests on 61 crystals, our DFT code and VASP agreed within 0.05 eV on a centre and 1 point on a share nine times in ten, but another choice of orbitals often changes a share by 10 to 60% of itself, and typically moves a centre by 0.1 eV, or by 0.3 for an early metal's d and 0.7 for a metal's p."}, "notes": ["Our DFT code projects the states on free atoms' orbitals, made orthogonal by Löwdin's method, and our own script averages over energy, so counts and shares are approximate.", "A shell's centre is the mean energy of the middle 80% of its filled states, over all its element's atoms, and its marks are the means around their 10% and 90% points. Its count includes its share of the bonds, so a formally empty shell has one too.", "What a shell has below the lowest energy that is counted, as in the 2s bands of N, O and F, is left out, so its count can be short.", "Energies are from the valence-band top, and states are counted down to −12 eV, or −17 for Ba 5p. A shell may have gaps between its marks, so its centre is a mean and needn't be a level. Weight in a distant band can pull a mark far out, and the centre too.", "The shares of the highest filled and the lowest empty state are means over any states that are degenerate with them. Those within 0.3 eV can differ, since a flatter band nearby can outweigh that state.", "The rest of the states lies in shells that aren't named, such as most elements' outer s, or in no orbital, as between the atoms. Most metals' empty p shells aren't projected on, so their neighbours' counts and shares take in part of that weight.", "The empty d shell of Ba is projected on for the shares, and not for the counts.", "The d shell of Ba is wide enough to take in part of the neighbours' states, so its weight in the filled states can be too high.", "These states are calculated without spin–orbit coupling, which would split Ba 5p.", "The remaining notes are on the crystal's structure and ground state.", "The gap of a halide in r²SCAN is typically 25 to 35% too narrow, by our tests."], "structure": {"cell": {"a": 6.175, "b": 11.079, "c": 3.921, "beta": 91.35}, "sites": [["Ba", "2a", 0, 0, 0], ["Mg", "4h", 0, 0.2711, 0.5], ["F", "4g", 0, 0.2539, 0], ["F", "4i", 0.4434, 0, 0.1557], ["F", "8j", 0.2215, 0.1318, 0.5126]], "relaxed_in": "r²SCAN", "starting_structure": "a calculated one from the Alexandria database"}, "values": {"filled_shells": {"Ba 5p": {"electrons_per_atom": 6.0, "centre_eV": -8.93, "lower_mark_eV": -9.2, "upper_mark_eV": -7.4}, "F 2p": {"electrons_per_atom": 5.6, "centre_eV": -1.93, "lower_mark_eV": -5.6, "upper_mark_eV": -0.4}}, "shares_within_0.3_eV_of_the_valence_band_top_percent": {"F 2p": 99, "the rest": 1}, "shares_within_0.3_eV_of_the_conduction_band_bottom_percent": {"F 2p": 95, "the rest": 5}, "shares_of_the_highest_filled_state_percent": {"F 2p": 100}, "shares_of_the_lowest_empty_state_percent": {"F 2p": 94, "the rest": 6}}, "ground_state": {"method": "r²SCAN", "program": "our DFT code", "energy_above_hull_meV_per_atom": 68, "magnetic_order": "none"}, "notes_on_the_results": {"notes": ["The highest energy at which Ba 5p holds most of the states is −8.61 eV, and the next band begins 0.20 eV above that."]}, "run_times": {"this_property": ["Our DFT code, r²SCAN single point with density of states, 2 runs (11 atoms, 175 k-points, 1,694-point k-mesh for the density of states): 18 to 19 s each on 16 vCPUs (AMD EPYC).", "Of these, the runs added for the analysis of the shells (methods run: r²SCAN) used 5.1 vCPU-minutes.", "Of these, the runs added for the analysis of the band edges (methods run: r²SCAN) used 4.8 vCPU-minutes.", "A calculation may also rest on runs that weren't added for it."]}}